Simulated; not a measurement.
{"formula": "SrBi", "space_group": "P4/mmm", "property": "optical response and colour of a metal", "method": {"name": "r²SCAN+rVV10", "program": "dft", "known_error": "In our tests on 21 metals, its reflectance near 633 nm missed the measured one by 4 percentage points in the median, but by 19 to 28 in copper, TiN and AuAl₂, and in an earlier test by 38 in VN."}, "notes": ["The spectrum is that of independent particles, without local fields or spin–orbit coupling. The free electrons' damping isn't calculated, but taken as 0.1 eV. The transitions between bands are smeared by 0.1 eV, and their lifetimes, which would smooth peaks and dips, are left out.", "The lowest plasmon is taken as the first energy at which ε₁ rises through zero with an ε₂ under 2, or under 5 if that zero is sharp. The strongest peak of energy loss can lie far higher."], "caution": "The crystal's structure or ground state is in some doubt; see the notes after the results.", "structure": {"cell": {"a": 4.345, "c": 3.608}, "sites": [["Sr", "1a", 0, 0, 0], ["Bi", "1d", 0.5, 0.5, 0.5]], "relaxed_in": "r²SCAN+rVV10", "starting_structure": "a calculated one from the Alexandria database"}, "values": {"unscreened_plasma_energy_of_free_electrons_eV": 5.28, "least_unscreened_plasma_energy_over_polarisations_eV": 3.42, "polarisation_of_plasmon_and_onset": "along c", "lowest_plasmon_eV": 2.78, "interband_onset_eV": null, "width_of_clear_window_above_plasmon_eV": 0.0, "reflectance_percent": {"450 nm": 25, "550 nm": 48, "633 nm": 52, "650 nm": 52}, "permittivity_at_633_nm": {"ε1": 0.93, "ε2": 6.5}, "dip_in_reflectance": {"wavelength_nm": 430, "reflectance_percent": 20}, "interband_ε2": {"0.5 eV": 2.8, "0.75 eV": 2.7, "1 eV": 2.2, "1.25 eV": 3.9, "1.5 eV": 5.2, "2 eV": 6.1, "3 eV": 4.0, "5 eV": 8.3}, "colour_CIELAB": {"L*": 75, "a*": -5, "b*": 25, "C*": 26}, "sunlight_absorbed_by_an_opaque_piece_percent": 50, "daylight_through_a_10_nm_film_percent": 50, "width_of_hyperbolic_range_eV": 0.48, "absorption_of_a_small_sphere_in_water_um2_per_um3": {"400 to 700 nm": 25, "700 to 1350 nm": 5.3}, "mean_interband_ε2_from_800_to_2500_nm": 3.3}, "ground_state": {"method": "r²SCAN+rVV10", "program": "dft", "energy_above_hull_meV_per_atom": 82, "magnetic_order": "none"}, "notes_on_the_results": {"notes": ["A reflectance is a flat surface's at normal incidence, and the colour is that of its mirror reflection in daylight. They and ε are means over polarisations. The film is free-standing, and the sunlight is AM1.5G. The sphere is far smaller than the wavelength, and a value for a range is a mean over photon energy. The dip is the lowest clear local minimum from 390 to 750 nm, and its place is only rough.", "The crystal is so anisotropic that the film is calculated from the whole tensor of ε, and not from its mean. The film's value is the daylight that passes through flat grains which are much wider than the wavelength, averaged over all their orientations, for unpolarised light that falls face on. A single crystal 10 nm thick would pass 40 to 59%, depending on its orientation. A film whose grains are far smaller than its thickness would pass 50%, by Bruggeman's effective medium. We haven't tested either model of the grains against a measured film, and grains of a size between them can give a value outside both.", "The free electrons' plasma energy is 5.28 eV (3.4 across c and 7.8 along c). The plasmon is given for light polarised along c, where the crystal conducts best. With the transitions between bands, the lowest plasmon lies at 2.78 eV, where that polarisation's ε₁ rises through zero and ε₂, with the free electrons' part, is 1.9. By axis, the lowest plasmons are: none under 8 eV (a zero at 0.95 eV is too damped) across c and 2.78 eV along c.", "Up to 8 eV, the mean ε₂ of the transitions between bands has local peaks of 6.2 at 1.9 eV and 12 at 3.6 eV. For light polarised along c, the ε₂ of the transitions between bands is already over 1 at 0.3 eV, the lowest energy that is looked at, so no onset is given. It is over 1 at the plasmon, so no clear window, in which it would stay under 1, opens there.", "At 633 nm, by axis, ε is 6.3 + 8.8i across c and −9.8 + 2.0i along c. Depending on the polarisation, it reflects 34% across c and 89% along c, a contrast of 55 points.", "Between 0.5 and 5 eV, a small sphere of it in water absorbs with its most prominent peak at 2.43 eV, where its cross-section for each volume is 59 μm² per μm³ and ε is −3.5 + 1.8i for the polarisation that absorbs most. The sphere's plasmon needs ε₁ near −3.5 and a small ε₂.", "From 1.07 eV to 1.55 eV the crystal is hyperbolic: ε₁ is negative for one polarisation and positive for another, and in both larger in size than ε₂. The loss matters least at 1.16 eV, where ε is 6.0 + 4.2i across c and −39 + 5.8i along c. Its lower end is set by the positive ε₁, and just beyond it ε is 3.3 + 3.3i across c. Its upper end is set by the positive ε₁, and just beyond it ε is 7.9 + 7.9i across c.", "The remaining notes are on the crystal's structure and ground state.", "Another structure of this formula, one built by analogy with a form of SrAs, in space group P-62m, lies 75 meV per atom below the crystal.", "Spin–orbit coupling takes the ground state's density of states at the Fermi level from 0.50 to 0.66 per eV per atom. So large a change may come from a sharp peak, and is then unreliable."]}, "run_times": {"this_property": ["r²SCAN+rVV10 single point with independent-particle optics (2 atoms, 800 k-points, 200-point k-mesh for the optics, 37 bands, k·p interpolation between the k-points): 23 s on 4 vCPUs (Intel Xeon)."]}}